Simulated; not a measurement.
{"formula": "Mg0.875Cr0.125S", "space_group": "Fm-3m", "property": "random alloy", "of": {"alloy": "Mg1-xCrxS", "x": 0.125}, "method": {"name": "r²SCAN on a special quasirandom cell of 64 atoms, at 0 K and without the entropy of mixing; the gap is HSE06's without spin–orbit coupling, from that cell's highest filled level to its lowest empty one", "program": "The DFT code, and icet 4.0 for the arrangement", "known_error": "In our tests on 44 magnetic insulators of 3d metals, HSE06 missed the measured gap, mostly an edge of absorption, by 0.7 eV on average, and was usually too wide."}, "notes": ["The gap is that of one small arrangement, whose outermost levels may lie on a few atoms, so it can differ in a larger cell.", "The cell's spins were started in the antiferromagnetic order that was found for CrS. No other start was tried, so a lower state may exist, and a real alloy's spins may be disordered. The mixing energy is taken from each end member's own lowest state, which for MgS has no moments.", "Without a U, r²SCAN's gap in a compound with moments on an open d shell can be several times too narrow, or missing.", "HSE06 can hold up the moments of an open d shell, and open a false gap in a compound that is really a metal, or make a real gap far too wide.", "r²SCAN can choose the wrong magnetic order for an end member, or give one to a crystal that really has none.", "The cell holds only 4 Cr atoms, so it is a rough stand-in for a random alloy.", "The distances are means over each shared site's 6 nearest atoms.", "The formation energy is relative to hcp Mg, antiferromagnetic bcc Cr and orthorhombic S₈."], "values": {"band_gap_eV": 2.08, "mixing_energy_meV_per_atom": 22.4, "interaction_parameter_eV_per_shared_site": 0.409, "formation_energy_eV_per_atom": -1.556, "net_spin_moment_μB_per_atom": null, "mean_sizes_of_spin_moments_in_atomic_spheres_μB": {"Cr": 3.45}, "density_g_per_cm3": 2.84, "volume_Å3_per_atom": 17.51, "volume_above_vegards_law_percent": 0.5, "mean_nearest_neighbour_distances_Å": {"Mg–S": 2.6, "Cr–S": 2.58}}, "structure": {"cell": {"a": 5.194}, "sites": [[{"Mg": 0.875, "Cr": 0.125}, "4a", 0, 0, 0], ["S", "4b", 0.5, 0.5, 0.5]], "relaxed_in": "r²SCAN", "starting_structure": "one between the relaxed MgS and CrS, both begun in the structure of MgS, which is a measured one from the Crystallography Open Database"}, "ground_state": {"method": "r²SCAN", "program": "dft", "energy_above_hull_meV_per_atom": 22}, "notes_on_the_results": {"notes": ["The cell's net moment of 0.12 μB per atom doesn't count as a value, since it depends on how this one arrangement shares the atoms between the two directions of spin.", "The structure is the supercell's average, in MgS's symmetry, and the atoms lie up to 0.16 Å from its sites. A learned potential took the relaxation's first steps, and DFT finished it."]}, "run_times": {"this_property": ["r²SCAN single point, 2 runs (2 atoms): 4 s (6×6×6 k-mesh, spin-polarised) and 5 s (1,024 k-points) on 4 vCPUs (Intel Xeon).", "r²SCAN relaxation (2 atoms, 6×6×6 k-mesh, 4 steps): 3 s on 4 vCPUs (Intel Xeon).", "r²SCAN single point with band energies, 3 runs (2 atoms, 6×6×6 k-mesh): from 3 s (bands at 18 k-points) to 4 s (bands at 68 k-points) on 4 vCPUs (Intel Xeon), summing to 10 s.", "The learned potential PET-OMat, first guess at the structure, which DFT may not use (2 atoms): 10 s on 4 vCPUs (AMD EPYC).", "r²SCAN single point, 7 runs (spin-polarised): from 4 s (2 atoms, 12×12×12 k-mesh, light settings) to 19 s (8 atoms, 432 k-points, light settings) on 4 vCPUs, summing to 68 s.", "r²SCAN single point (64 atoms, 120 k-points, spin-polarised): 11 min on 16 vCPUs (Intel Xeon).", "r²SCAN relaxation, 3 runs (spin-polarised): from 11 s (2 atoms, 14×14×14 k-mesh, 6 steps) to 23 s (2 atoms, 19×19×19 k-mesh, 4 steps) on 4 vCPUs (Intel Xeon), summing to 54 s.", "r²SCAN relaxation, 3 runs (spin-polarised): from 7 s (4 atoms, 784 k-points, 6 steps) to 3.9 min (64 atoms, 36 k-points, 4 steps) on 16 vCPUs (Intel Xeon), summing to 4.2 min.", "r²SCAN single point with band energies, 4 runs (spin-polarised): from 9 s (4 atoms, 3,042 k-points, bands at 288 k-points) to 21 min (64 atoms, 120 k-points, bands at 109 k-points) on 16 vCPUs, summing to 36 min.", "The learned potential PET-OMat, relaxations of the shaken end members, with the choice of their supercell (64 atoms): 28 s on 4 vCPUs (AMD EPYC).", "icet and the learned potential PET-OMat, search for a special quasirandom structure, and its relaxation to start DFT from (64 atoms): 32 s on 4 vCPUs (AMD EPYC).", "r²SCAN relaxation, unconverged, 2 runs (64 atoms, 36 k-points, spin-polarised, 6 steps): 13 to 15 min each on 16 vCPUs (Intel Xeon).", "HSE06 single point with band energies (64 atoms, 8 k-points, bands at 3 k-points, spin-polarised): 8.6 min on 32 vCPUs (Intel Xeon).", "Together these used 26 vCPU-hours.", "Its runs, timed or not, include those on its pure end members."]}}